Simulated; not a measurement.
{"formula": "Ba4LaTiNb3O15", "space_group": "P3m1", "property": "lattice thermal conductivity", "of": {"temperature_K": 300}, "method": {"name": "harmonic phonons by finite displacements in r²SCAN", "program": "Our DFT code for the forces and phonopy 4.13 for the interpolation, with our own scripts for the force constants and sums", "known_error": "In our tests of r²SCAN, 11 of 136 crystals with a measured structure had an imaginary mode, and in 7 crystals whose lowest mode was at 20i to 73i cm⁻¹, VASP's lay within 9 cm⁻¹ of it."}, "notes": ["The remaining notes are on the crystal's structure and ground state.", "In a wide-gap oxide of Ti, V, Nb, Ta, Mo or W, the gap in r²SCAN is typically 0 to 15% below the measured edge of absorption, by our tests."], "caution": "Some of these results are doubtful; see the notes after them.", "structure": {"cell": {"a": 5.74, "c": 11.68}, "sites": [["Ba", "1a", 0, 0, 0], ["Ba", "1a", 0, 0, 0.3691], ["Ba", "1b", "1/3", "2/3", 0.1486], ["Ba", "1c", "2/3", "1/3", 0.5771], ["La", "1b", "1/3", "2/3", 0.7879], ["Ti", "1a", 0, 0, 0.6806], ["Nb", "1b", "1/3", "2/3", 0.4761], ["Nb", "1c", "2/3", "1/3", 0.259], ["Nb", "1c", "2/3", "1/3", 0.8844], ["O", "3d", 0.1695, 0.8305, 0.5827], ["O", "3d", 0.4967, 0.5033, 0.9532], ["O", "3d", 0.4977, 0.5023, 0.3844], ["O", "3d", 0.8311, 0.1689, 0.1858], ["O", "3d", 0.8359, 0.1641, 0.7691]], "relaxed_in": "r²SCAN", "starting_structure": "a calculated one from the Materials Project"}, "values": {"conductivity_W_per_m_K": null}, "ground_state": {"method": "r²SCAN", "program": "our DFT code", "energy_above_hull_meV_per_atom": 15, "magnetic_order": "none"}, "notes_on_the_results": {"notes": ["No conductivity was calculated, since the Boltzmann equation needs every phonon to be real.", "There are imaginary modes at 4 of the 4 wavevectors that were calculated. The lowest calculated mode is 99i cm⁻¹ at A. It has 100% of its kinetic energy on O, and moves the atoms mostly perpendicular to c. O moves furthest. So the crystal would distort at 0 K, unless zero-point motion prevents it. Heat can make such a structure stable, which harmonic phonons can't show.", "The remaining notes are on the crystal's structure and ground state.", "Learned potentials relaxed some other structures of this formula and put them higher, and DFT didn't calculate them, so one may still be lower."]}, "run_times": {"this_property": ["Our DFT code, r²SCAN single point (24 atoms, 72 k-points): 33 s on 4 vCPUs (AMD EPYC).", "Our DFT code, r²SCAN single point, 143 runs: from 12 s (24 atoms, 72 k-points) to 42 s (48 atoms, 36 k-points) on 16 vCPUs, summing to 63 min.", "Our DFT code, r²SCAN DFPT permittivity and Born charges with their ground state (24 atoms, 36 k-points, further k-points of its own for the field's response): 19 s on 16 vCPUs (AMD EPYC).", "phonopy, phonon spectrum and thermal properties from given force constants (24 atoms): 8 s on 4 vCPUs (Intel Xeon).", "phonopy, phonon density of states from given force constants (24 atoms): 3 s on 4 vCPUs (Intel Xeon).", "Together these used 17 vCPU-hours."]}}